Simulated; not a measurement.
{"material": "amorphous Ge₀.₉Ti₀.₁O₂ on GaN", "family": "amorphous insulators on GaN and silicon carbide", "design": {"channel": "GaN", "host": "Ge", "guest": "Ti", "share": 0.1, "nitrogen": 0}, "what": "one periodic stack of amorphous Ge₀.₉Ti₀.₁O₂ and GaN(0001), with two interfaces", "formula": "Ga120Ti4Ge36H18N120O89", "method": "Quenched from the melt with the learned potential PET-MAD, and partly relaxed in r²SCAN with the channel's inner planes held. The barriers use this stack's line-up, HSE06 edges for the channel, and dielectric-dependent PBE0 edges for the vibrating glass. The channel is two mirrored halves, whose backs are capped with hydrogen and face each other across a gap.", "check_against_measurements": {"summary": "Barriers for holes were compared with 18 photoemission values from three groups, mostly of simple oxides on GaN. A change of insulator within one group's values was 0.63 eV off, against 1.03 eV for predicting no change, but among the metal oxides alone it was hardly better than predicting no change. Barriers for electrons failed the same check (1.6 eV off, no better than no change), and oxynitrides, the interface's own dipole and the other properties are unchecked.", "properties": {"barrier for holes": {"bar": "missed, with an error in a change of 0.63 eV, where 0.5 was allowed and predicting no change gives 1.03", "least_change_taken_as_resolved": "0.65 eV"}}, "failed": {"barrier for electrons": "an error in a change of 1.63 eV, against a bar of 0.50 and 1.60 for predicting no change"}}, "known_limit": "Against 12 measured cases on GaN and SiC, ten of this method's conduction edges were within about 0.8 eV, as often high as low. MgO's was about 3 eV too low, and that of an oxide of Al and Ti 1.5 eV too high. So a change in the barrier for electrons between insulators was no better than predicting none.", "caveats": ["By our own rule, a cell is partly crystallised if its cations' strongest Bragg peak is over half a perfect crystal's. Glassy ones have 0.15 to 0.4 of it, and some lie between.", "The hybrid's gaps of these glasses can miss those of real films by about 2 eV either way. Silica's is 9.9 eV against a measured 8.9 (Afanas'ev and Stesmans, 2000), and MgO's barriers on GaN are 2.3 eV for holes and 0.1 for electrons, against a measured 1.2 and 2.8 (Supardan and colleagues, 2019)."], "quench_ps": 13.8, "partly_crystallised": false, "strongest_bragg_peak_of_the_cations": 0.29, "barriers_ev": {"electrons": 1.461, "holes": 2.129}, "r2scan_gap_at_one_k_point_ev": 2.191, "largest_force_left_ev_angstrom": 0.107, "structure_from_learned_potential": {"lattice_angstrom": [[9.567, 5.524, 0.0], [-9.567, 5.524, 0.0], [0.0, 0.0, 48.538]], "sites_fractional": [["Ga", 0.0045, 0.5032, 0.5819], ["Ga", 0.164, 0.8333, 0.5774], ["Ga", 0.9929, 0.9958, 0.5767], ["Ga", 0.1736, 0.3372, 0.5757], ["Ga", 0.3359, 0.6701, 0.5767], ["Ga", 0.3265, 0.1626, 0.5787], ["Ga", 0.502, 0.5045, 0.5761], ["Ga", 0.6668, 0.8345, 0.5777], ["Ga", 0.5034, 0.0014, 0.5773], ["Ga", 0.67, 0.3348, 0.5781], ["Ga", 0.8327, 0.6667, 0.5775], ["Ga", 0.8337, 0.1675, 0.5762], ["N", 0.166, 0.6671, 0.5654], ["N", 0.3339, 0.0016, 0.5656], ["N", 0.1637, 0.1641, 0.5647], ["N", 0.3355, 0.5036, 0.5629], ["N", 0.5018, 0.8357, 0.5642], ["N", 0.4966, 0.3306, 0.5666], ["N", 0.6678, 0.6691, 0.5633], ["N", 0.8308, 0.0013, 0.5637], ["N", 0.6689, 0.1688, 0.5636], ["N", 0.8384, 0.501, 0.5657], ["N", 0.998, 0.8332, 0.564], ["N", 0.0035, 0.3359, 0.5661], ["Ga", 0.1658, 0.6659, 0.5251], ["Ga", 0.3334, 0.0001, 0.5248], ["Ga", 0.1663, 0.166, 0.5244], ["Ga", 0.334, 0.501, 0.5236], ["Ga", 0.5007, 0.8336, 0.5244], ["Ga", 0.4996, 0.3327, 0.5251], ["Ga", 0.6673, 0.6676, 0.524], ["Ga", 0.8326, 0.9997, 0.524], ["Ga", 0.6668, 0.1668, 0.5241], ["Ga", 0.8349, 0.5003, 0.5253], ["Ga", 0.9993, 0.8329, 0.5243], ["Ga", 0.0004, 0.3346, 0.5251], ["N", 0.0, 0.5, 0.5114], ["N", 0.1667, 0.8333, 0.5114], ["N", 0.0, 0.0, 0.5114], ["N", 0.1667, 0.3333, 0.5114], ["N", 0.3333, 0.6667, 0.5114], ["N", 0.3333, 0.1667, 0.5114], ["N", 0.5, 0.5, 0.5114], ["N", 0.6667, 0.8333, 0.5114], ["N", 0.5, 0.0, 0.5114], ["N", 0.6667, 0.3333, 0.5114], ["N", 0.8333, 0.6667, 0.5114], ["N", 0.8333, 0.1667, 0.5114], ["Ga", 0.0, 0.5, 0.471], ["Ga", 0.1667, 0.8333, 0.471], ["Ga", 0.0, 0.0, 0.471], ["Ga", 0.1667, 0.3333, 0.471], ["Ga", 0.3333, 0.6667, 0.471], ["Ga", 0.3333, 0.1667, 0.471], ["Ga", 0.5, 0.5, 0.471], ["Ga", 0.6667, 0.8333, 0.471], ["Ga", 0.5, 0.0, 0.471], ["Ga", 0.6667, 0.3333, 0.471], ["Ga", 0.8333, 0.6667, 0.471], ["Ga", 0.8333, 0.1667, 0.471], ["N", 0.1667, 0.6667, 0.4579], ["N", 0.3333, 1.0, 0.4579], ["N", 0.1667, 0.1667, 0.4579], ["N", 0.3333, 0.5, 0.4579], ["N", 0.5, 0.8333, 0.4579], ["N", 0.5, 0.3333, 0.4579], ["N", 0.6667, 0.6667, 0.4579], ["N", 0.8333, 1.0, 0.4579], ["N", 0.6667, 0.1667, 0.4579], ["N", 0.8333, 0.5, 0.4579], ["N", 0.0, 0.8333, 0.4579], ["N", 1.0, 0.3333, 0.4579], ["Ga", 0.1667, 0.6667, 0.4175], ["Ga", 0.3333, 1.0, 0.4175], ["Ga", 0.1667, 0.1667, 0.4175], ["Ga", 0.3333, 0.5, 0.4175], ["Ga", 0.5, 0.8333, 0.4175], ["Ga", 0.5, 0.3333, 0.4175], ["Ga", 0.6667, 0.6667, 0.4175], ["Ga", 0.8333, 1.0, 0.4175], ["Ga", 0.6667, 0.1667, 0.4175], ["Ga", 0.8333, 0.5, 0.4175], ["Ga", 0.0, 0.8333, 0.4175], ["Ga", 1.0, 0.3333, 0.4175], ["N", 0.0, 0.5, 0.4043], ["N", 0.1667, 0.8333, 0.4043], ["N", 0.0, 0.0, 0.4043], ["N", 0.1667, 0.3333, 0.4043], ["N", 0.3333, 0.6667, 0.4043], ["N", 0.3333, 0.1667, 0.4043], ["N", 0.5, 0.5, 0.4043], ["N", 0.6667, 0.8333, 0.4043], ["N", 0.5, 0.0, 0.4043], ["N", 0.6667, 0.3333, 0.4043], ["N", 0.8333, 0.6667, 0.4043], ["N", 0.8333, 0.1667, 0.4043], ["Ga", 0.0, 0.5, 0.364], ["Ga", 0.1667, 0.8333, 0.364], ["Ga", 0.0, 0.0, 0.364], ["Ga", 0.1667, 0.3333, 0.364], ["Ga", 0.3333, 0.6667, 0.364], ["Ga", 0.3333, 0.1667, 0.364], ["Ga", 0.5, 0.5, 0.364], ["Ga", 0.6667, 0.8333, 0.364], ["Ga", 0.5, 0.0, 0.364], ["Ga", 0.6667, 0.3333, 0.364], ["Ga", 0.8333, 0.6667, 0.364], ["Ga", 0.8333, 0.1667, 0.364], ["N", 0.1667, 0.6667, 0.3508], ["N", 0.3333, 1.0, 0.3508], ["N", 0.1667, 0.1667, 0.3508], ["N", 0.3333, 0.5, 0.3508], ["N", 0.5, 0.8333, 0.3508], ["N", 0.5, 0.3333, 0.3508], ["N", 0.6667, 0.6667, 0.3508], ["N", 0.8333, 1.0, 0.3508], ["N", 0.6667, 0.1667, 0.3508], ["N", 0.8333, 0.5, 0.3508], ["N", 0.0, 0.8333, 0.3508], ["N", 1.0, 0.3333, 0.3508], ["H", 0.3333, 1.0, 0.3298], ["H", 0.1667, 0.1667, 0.3298], ["H", 0.3333, 0.5, 0.3298], ["H", 0.5, 0.8333, 0.3298], ["H", 0.6667, 0.6667, 0.3298], ["H", 0.6667, 0.1667, 0.3298], ["H", 0.8333, 0.5, 0.3298], ["H", 0.0, 0.8333, 0.3298], ["H", 1.0, 0.3333, 0.3298], ["Ga", 0.0031, 0.5025, 0.0011], ["Ga", 0.1694, 0.8402, 0.0029], ["Ga", 0.998, 0.9983, 0.0011], ["Ga", 0.1673, 0.3339, 0.9994], ["Ga", 0.3293, 0.667, 0.0013], ["Ga", 0.3361, 0.1696, 0.9986], ["Ga", 0.4983, 0.505, 0.9996], ["Ga", 0.668, 0.8389, 0.9996], ["Ga", 0.4978, 0.0057, 0.9981], ["Ga", 0.6706, 0.3397, 0.0005], ["Ga", 0.8357, 0.6693, 0.0017], ["Ga", 0.8274, 0.1635, 0.997], ["N", 0.1671, 0.6694, 0.0139], ["N", 0.3368, 0.006, 0.0143], ["N", 0.167, 0.1669, 0.0124], ["N", 0.3317, 0.5023, 0.014], ["N", 0.4988, 0.8364, 0.0121], ["N", 0.5024, 0.3405, 0.0126], ["N", 0.6695, 0.6725, 0.0126], ["N", 0.8314, 0.0028, 0.0131], ["N", 0.6666, 0.1692, 0.0124], ["N", 0.8382, 0.5047, 0.0144], ["N", 0.9993, 0.8333, 0.0153], ["N", 0.9963, 0.3304, 0.0116], ["Ga", 0.1668, 0.6669, 0.054], ["Ga", 0.335, 0.0018, 0.0537], ["Ga", 0.1674, 0.1667, 0.0529], ["Ga", 0.3332, 0.5, 0.0536], ["Ga", 0.5001, 0.8345, 0.0529], ["Ga", 0.5002, 0.3342, 0.0529], ["Ga", 0.667, 0.6676, 0.0532], ["Ga", 0.8329, 0.0007, 0.0532], ["Ga", 0.6669, 0.1666, 0.0527], ["Ga", 0.8339, 0.5005, 0.054], ["Ga", 0.9997, 0.8332, 0.0544], ["Ga", 0.999, 0.3318, 0.0526], ["N", 0.0, 0.5, 0.0667], ["N", 0.1667, 0.8333, 0.0667], ["N", 0.0, 0.0, 0.0667], ["N", 0.1667, 0.3333, 0.0667], ["N", 0.3333, 0.6667, 0.0667], ["N", 0.3333, 0.1667, 0.0667], ["N", 0.5, 0.5, 0.0667], ["N", 0.6667, 0.8333, 0.0667], ["N", 0.5, 0.0, 0.0667], ["N", 0.6667, 0.3333, 0.0667], ["N", 0.8333, 0.6667, 0.0667], ["N", 0.8333, 0.1667, 0.0667], ["Ga", 0.0, 0.5, 0.107], ["Ga", 0.1667, 0.8333, 0.107], ["Ga", 0.0, 0.0, 0.107], ["Ga", 0.1667, 0.3333, 0.107], ["Ga", 0.3333, 0.6667, 0.107], ["Ga", 0.3333, 0.1667, 0.107], ["Ga", 0.5, 0.5, 0.107], ["Ga", 0.6667, 0.8333, 0.107], ["Ga", 0.5, 0.0, 0.107], ["Ga", 0.6667, 0.3333, 0.107], ["Ga", 0.8333, 0.6667, 0.107], ["Ga", 0.8333, 0.1667, 0.107], ["N", 0.1667, 0.6667, 0.1202], ["N", 0.3333, 1.0, 0.1202], ["N", 0.1667, 0.1667, 0.1202], ["N", 0.3333, 0.5, 0.1202], ["N", 0.5, 0.8333, 0.1202], ["N", 0.5, 0.3333, 0.1202], ["N", 0.6667, 0.6667, 0.1202], ["N", 0.8333, 1.0, 0.1202], ["N", 0.6667, 0.1667, 0.1202], ["N", 0.8333, 0.5, 0.1202], ["N", 0.0, 0.8333, 0.1202], ["N", 1.0, 0.3333, 0.1202], ["Ga", 0.1667, 0.6667, 0.1605], ["Ga", 0.3333, 1.0, 0.1605], ["Ga", 0.1667, 0.1667, 0.1605], ["Ga", 0.3333, 0.5, 0.1605], ["Ga", 0.5, 0.8333, 0.1605], ["Ga", 0.5, 0.3333, 0.1605], ["Ga", 0.6667, 0.6667, 0.1605], ["Ga", 0.8333, 1.0, 0.1605], ["Ga", 0.6667, 0.1667, 0.1605], ["Ga", 0.8333, 0.5, 0.1605], ["Ga", 0.0, 0.8333, 0.1605], ["Ga", 1.0, 0.3333, 0.1605], ["N", 0.0, 0.5, 0.1737], ["N", 0.1667, 0.8333, 0.1737], ["N", 0.0, 0.0, 0.1737], ["N", 0.1667, 0.3333, 0.1737], ["N", 0.3333, 0.6667, 0.1737], ["N", 0.3333, 0.1667, 0.1737], ["N", 0.5, 0.5, 0.1737], ["N", 0.6667, 0.8333, 0.1737], ["N", 0.5, 0.0, 0.1737], ["N", 0.6667, 0.3333, 0.1737], ["N", 0.8333, 0.6667, 0.1737], ["N", 0.8333, 0.1667, 0.1737], ["Ga", 0.0, 0.5, 0.214], ["Ga", 0.1667, 0.8333, 0.214], ["Ga", 0.0, 0.0, 0.214], ["Ga", 0.1667, 0.3333, 0.214], ["Ga", 0.3333, 0.6667, 0.214], ["Ga", 0.3333, 0.1667, 0.214], ["Ga", 0.5, 0.5, 0.214], ["Ga", 0.6667, 0.8333, 0.214], ["Ga", 0.5, 0.0, 0.214], ["Ga", 0.6667, 0.3333, 0.214], ["Ga", 0.8333, 0.6667, 0.214], ["Ga", 0.8333, 0.1667, 0.214], ["N", 0.1667, 0.6667, 0.2272], ["N", 0.3333, 1.0, 0.2272], ["N", 0.1667, 0.1667, 0.2272], ["N", 0.3333, 0.5, 0.2272], ["N", 0.5, 0.8333, 0.2272], ["N", 0.5, 0.3333, 0.2272], ["N", 0.6667, 0.6667, 0.2272], ["N", 0.8333, 1.0, 0.2272], ["N", 0.6667, 0.1667, 0.2272], ["N", 0.8333, 0.5, 0.2272], ["N", 0.0, 0.8333, 0.2272], ["N", 1.0, 0.3333, 0.2272], ["H", 0.3333, 1.0, 0.2482], ["H", 0.1667, 0.1667, 0.2482], ["H", 0.3333, 0.5, 0.2482], ["H", 0.5, 0.8333, 0.2482], ["H", 0.6667, 0.6667, 0.2482], ["H", 0.6667, 0.1667, 0.2482], ["H", 0.8333, 0.5, 0.2482], ["H", 0.0, 0.8333, 0.2482], ["H", 1.0, 0.3333, 0.2482], ["O", 0.2231, 0.468, 0.6547], ["O", 0.7152, 0.3752, 0.9643], ["O", 0.3457, 0.6675, 0.614], ["Ge", 0.4718, 0.4534, 0.6803], ["O", 0.4014, 0.8431, 0.785], ["O", 0.6431, 0.481, 0.6812], ["O", 0.9692, 0.9906, 0.6142], ["O", 0.3471, 0.9868, 0.6571], ["Ge", 0.1781, 0.6335, 0.9339], ["O", 0.1985, 0.7043, 0.6576], ["O", 0.9533, 0.9419, 0.9656], ["O", 0.8634, 0.4365, 0.7933], ["Ge", 0.3439, 0.6654, 0.7855], ["O", 0.0606, 0.7014, 0.9249], ["Ge", 0.6867, 0.3207, 0.7889], ["O", 0.5062, 0.1521, 0.7129], ["O", 0.9548, 0.4104, 0.7409], ["O", 0.2056, 0.3678, 0.9634], ["O", 0.405, 0.6036, 0.7584], ["O", 0.0316, 0.1843, 0.9225], ["O", 0.5704, 0.2661, 0.8154], ["O", 0.3646, 0.076, 0.7642], ["O", 0.0565, 0.186, 0.6511], ["O", 0.2958, 0.7664, 0.9108], ["O", 0.5638, 0.2253, 0.919], ["Ge", 0.8217, 0.9274, 0.8331], ["O", 0.9813, 0.4516, 0.6789], ["Ge", 0.0134, 0.8366, 0.9508], ["O", 0.5813, 0.086, 0.8546], ["O", 0.1365, 0.8278, 0.6143], ["O", 0.0818, 0.0719, 0.8747], ["Ge", 0.5116, 0.6868, 0.8427], ["O", 0.0182, 0.5254, 0.962], ["O", 0.629, 0.8455, 0.9592], ["O", 0.6499, 0.1562, 0.7702], ["O", 0.6876, 0.8388, 0.6157], ["O", 0.5239, 0.0128, 0.6146], ["Ge", 0.1978, 0.9547, 0.6388], ["Ge", 0.3681, 0.5446, 0.6313], ["O", 0.8585, 0.8209, 0.7633], ["Ge", 0.0401, 0.926, 0.76], ["O", 0.7902, 0.007, 0.8618], ["O", 0.819, 0.9332, 0.9153], ["Ge", 0.314, 0.8418, 0.6778], ["O", 0.3488, 0.1512, 0.8547], ["O", 0.1993, 0.3151, 0.7492], ["O", 0.6821, 0.3155, 0.6149], ["Ge", 0.1968, 0.8512, 0.9041], ["O", 0.361, 0.3023, 0.6614], ["Ge", 0.3104, 0.475, 0.7341], ["O", 0.1682, 0.8649, 0.966], ["O", 0.3125, 0.3643, 0.9084], ["Ge", 0.8954, 0.0624, 0.6352], ["O", 0.7241, 0.1054, 0.7136], ["Ge", 0.9964, 0.0314, 0.9056], ["O", 0.0431, 0.9057, 0.9172], ["O", 0.8927, 0.1137, 0.7542], ["Ti", 0.7273, 0.0327, 0.7725], ["Ge", 0.8588, 0.5071, 0.9478], ["O", 0.6552, 0.1842, 0.6638], ["O", 0.2129, 0.5267, 0.7137], ["Ge", 0.6522, 0.3835, 0.9029], ["O", 0.3141, 0.0214, 0.914], ["Ge", 0.7621, 0.6529, 0.6928], ["O", 0.3231, 0.6716, 0.961], ["Ge", 0.5188, 0.1794, 0.748], ["O", 0.1504, 0.8575, 0.8701], ["Ge", 0.4307, 0.1083, 0.9408], ["O", 0.8186, 0.1518, 0.6161], ["O", 0.4086, 0.4296, 0.7134], ["Ge", 0.6252, 0.9784, 0.8732], ["Ge", 0.5857, 0.0791, 0.6925], ["O", 0.085, 0.938, 0.6664], ["Ge", 0.034, 0.4067, 0.7094], ["O", 0.8095, 0.1328, 0.9593], ["O", 0.5132, 0.5406, 0.6136], ["O", 0.4849, 0.8957, 0.6881], ["O", 0.8443, 0.9298, 0.7109], ["O", 0.0317, 0.3135, 0.792], ["Ge", 0.5233, 0.2055, 0.8501], ["O", 0.4964, 0.8131, 0.8614], ["O", 0.1388, 0.4779, 0.9175], ["Ge", 0.0601, 0.2054, 0.7697], ["O", 0.5098, 0.5566, 0.9635], ["Ge", 0.2211, 0.2411, 0.6387], ["O", 0.0979, 0.0784, 0.78], ["O", 0.9306, 0.7002, 0.7037], ["O", 0.2387, 0.9551, 0.8177], ["O", 0.7798, 0.7584, 0.665], ["O", 0.4922, 0.0172, 0.9606], ["Ge", 0.0999, 0.5249, 0.6508], ["Ge", 0.0789, 0.8686, 0.6999], ["Ti", 0.6853, 0.6921, 0.6327], ["O", 0.798, 0.652, 0.6141], ["O", 0.255, 0.3608, 0.6114], ["O", 0.6276, 0.0083, 0.909], ["O", 0.3886, 0.6156, 0.8159], ["Ge", 0.8564, 0.0825, 0.6988], ["O", 0.0938, 0.9846, 0.7258], ["Ge", 0.7328, 0.9991, 0.9356], ["O", 0.6088, 0.3538, 0.7599], ["Ti", 0.2813, 0.9175, 0.7861], ["O", 0.6407, 0.3586, 0.8674], ["O", 0.6359, 0.87, 0.7538], ["Ti", 0.1615, 0.9998, 0.8497], ["Ge", 0.0072, 0.4436, 0.776], ["O", 0.2571, 0.1195, 0.6196], ["O", 0.4784, 0.6688, 0.9129], ["O", 0.4605, 0.5366, 0.8622], ["O", 0.22, 0.842, 0.7066], ["Ge", 0.7456, 0.8196, 0.7381], ["O", 0.4938, 0.5999, 0.6603], ["O", 0.1612, 0.5988, 0.7815], ["Ge", 0.1736, 0.3471, 0.9288], ["O", 0.3626, 0.1881, 0.9617], ["O", 0.9812, 0.9388, 0.8296], ["Ge", 0.6598, 0.1623, 0.6287], ["O", 0.0167, 0.4843, 0.6193], ["O", 0.0113, 0.2388, 0.7038], ["Ge", 0.4611, 0.5154, 0.8976], ["O", 0.6644, 0.6613, 0.7208], ["O", 0.7946, 0.0289, 0.6647], ["O", 0.7777, 0.009, 0.8052], ["O", 0.6082, 0.5124, 0.909], ["O", 0.1116, 0.8243, 0.7689], ["O", 0.6827, 0.7527, 0.8305], ["O", 0.8655, 0.6661, 0.9617], ["Ge", 0.4835, 0.6808, 0.9481], ["O", 0.8288, 0.469, 0.9131]]}, "structure_after_r2scan": {"lattice_angstrom": [[9.567, 5.524, 0.0], [-9.567, 5.524, 0.0], [0.0, 0.0, 48.538]], "sites_fractional": [["Ga", 0.0035, 0.501, 0.5821], ["Ga", 0.1628, 0.8314, 0.5777], ["Ga", 0.9934, 0.9945, 0.5764], ["Ga", 0.1728, 0.3353, 0.576], ["Ga", 0.3347, 0.6681, 0.5774], ["Ga", 0.3255, 0.161, 0.579], ["Ga", 0.5012, 0.5036, 0.5759], ["Ga", 0.6681, 0.8352, 0.5782], ["Ga", 0.5014, 0.9997, 0.5774], ["Ga", 0.6685, 0.3329, 0.5786], ["Ga", 0.8324, 0.6654, 0.5776], ["Ga", 0.8322, 0.1665, 0.5766], ["N", 0.1654, 0.6654, 0.5656], ["N", 0.3323, 0.0, 0.5657], ["N", 0.1638, 0.1633, 0.5647], ["N", 0.3343, 0.502, 0.5631], ["N", 0.5015, 0.8338, 0.5647], ["N", 0.4961, 0.3298, 0.5667], ["N", 0.6679, 0.6696, 0.5636], ["N", 0.8308, 0.0009, 0.5637], ["N", 0.6676, 0.1674, 0.5638], ["N", 0.8371, 0.499, 0.566], ["N", 0.9974, 0.8312, 0.5639], ["N", 0.0028, 0.3343, 0.5663], ["Ga", 0.1658, 0.6657, 0.5252], ["Ga", 0.3332, 0.0, 0.5249], ["Ga", 0.1665, 0.166, 0.5243], ["Ga", 0.3337, 0.501, 0.5237], ["Ga", 0.5007, 0.8333, 0.5247], ["Ga", 0.4995, 0.3324, 0.5252], ["Ga", 0.6675, 0.668, 0.5241], ["Ga", 0.8324, 0.9998, 0.5241], ["Ga", 0.6667, 0.1668, 0.5242], ["Ga", 0.8347, 0.5001, 0.5254], ["Ga", 0.9993, 0.8325, 0.5243], ["Ga", 0.0003, 0.3343, 0.5251], ["N", 0.0, 0.5, 0.5114], ["N", 0.1667, 0.8333, 0.5114], ["N", 0.0, 0.0, 0.5114], ["N", 0.1667, 0.3333, 0.5114], ["N", 0.3333, 0.6667, 0.5114], ["N", 0.3333, 0.1667, 0.5114], ["N", 0.5, 0.5, 0.5114], ["N", 0.6667, 0.8333, 0.5114], ["N", 0.5, 0.0, 0.5114], ["N", 0.6667, 0.3333, 0.5114], ["N", 0.8333, 0.6667, 0.5114], ["N", 0.8333, 0.1667, 0.5114], ["Ga", 0.0, 0.5, 0.471], ["Ga", 0.1667, 0.8333, 0.471], ["Ga", 0.0, 0.0, 0.471], ["Ga", 0.1667, 0.3333, 0.471], ["Ga", 0.3333, 0.6667, 0.471], ["Ga", 0.3333, 0.1667, 0.471], ["Ga", 0.5, 0.5, 0.471], ["Ga", 0.6667, 0.8333, 0.471], ["Ga", 0.5, 0.0, 0.471], ["Ga", 0.6667, 0.3333, 0.471], ["Ga", 0.8333, 0.6667, 0.471], ["Ga", 0.8333, 0.1667, 0.471], ["N", 0.1667, 0.6667, 0.4579], ["N", 0.3333, 1.0, 0.4579], ["N", 0.1667, 0.1667, 0.4579], ["N", 0.3333, 0.5, 0.4579], ["N", 0.5, 0.8333, 0.4579], ["N", 0.5, 0.3333, 0.4579], ["N", 0.6667, 0.6667, 0.4579], ["N", 0.8333, 1.0, 0.4579], ["N", 0.6667, 0.1667, 0.4579], ["N", 0.8333, 0.5, 0.4579], ["N", 0.0, 0.8333, 0.4579], ["N", 1.0, 0.3333, 0.4579], ["Ga", 0.1667, 0.6667, 0.4175], ["Ga", 0.3333, 1.0, 0.4175], ["Ga", 0.1667, 0.1667, 0.4175], ["Ga", 0.3333, 0.5, 0.4175], ["Ga", 0.5, 0.8333, 0.4175], ["Ga", 0.5, 0.3333, 0.4175], ["Ga", 0.6667, 0.6667, 0.4175], ["Ga", 0.8333, 1.0, 0.4175], ["Ga", 0.6667, 0.1667, 0.4175], ["Ga", 0.8333, 0.5, 0.4175], ["Ga", 0.0, 0.8333, 0.4175], ["Ga", 1.0, 0.3333, 0.4175], ["N", 0.0, 0.5, 0.4043], ["N", 0.1667, 0.8333, 0.4043], ["N", 0.0, 0.0, 0.4043], ["N", 0.1667, 0.3333, 0.4043], ["N", 0.3333, 0.6667, 0.4043], ["N", 0.3333, 0.1667, 0.4043], ["N", 0.5, 0.5, 0.4043], ["N", 0.6667, 0.8333, 0.4043], ["N", 0.5, 0.0, 0.4043], ["N", 0.6667, 0.3333, 0.4043], ["N", 0.8333, 0.6667, 0.4043], ["N", 0.8333, 0.1667, 0.4043], ["Ga", 0.0, 0.5, 0.364], ["Ga", 0.1667, 0.8333, 0.364], ["Ga", 0.0, 0.0, 0.364], ["Ga", 0.1667, 0.3333, 0.364], ["Ga", 0.3333, 0.6667, 0.364], ["Ga", 0.3333, 0.1667, 0.364], ["Ga", 0.5, 0.5, 0.364], ["Ga", 0.6667, 0.8333, 0.364], ["Ga", 0.5, 0.0, 0.364], ["Ga", 0.6667, 0.3333, 0.364], ["Ga", 0.8333, 0.6667, 0.364], ["Ga", 0.8333, 0.1667, 0.364], ["N", 0.1667, 0.6667, 0.3508], ["N", 0.3333, 1.0, 0.3508], ["N", 0.1667, 0.1667, 0.3508], ["N", 0.3333, 0.5, 0.3508], ["N", 0.5, 0.8333, 0.3508], ["N", 0.5, 0.3333, 0.3508], ["N", 0.6667, 0.6667, 0.3508], ["N", 0.8333, 1.0, 0.3508], ["N", 0.6667, 0.1667, 0.3508], ["N", 0.8333, 0.5, 0.3508], ["N", 0.0, 0.8333, 0.3508], ["N", 1.0, 0.3333, 0.3508], ["H", 0.3333, 1.0, 0.3298], ["H", 0.1667, 0.1667, 0.3298], ["H", 0.3333, 0.5, 0.3298], ["H", 0.5, 0.8333, 0.3298], ["H", 0.6667, 0.6667, 0.3298], ["H", 0.6667, 0.1667, 0.3298], ["H", 0.8333, 0.5, 0.3298], ["H", 0.0, 0.8333, 0.3298], ["H", 1.0, 0.3333, 0.3298], ["Ga", 0.0024, 0.4994, 0.0011], ["Ga", 0.169, 0.8379, 0.0026], ["Ga", 0.9984, 0.9993, 0.0021], ["Ga", 0.1669, 0.3311, 0.9997], ["Ga", 0.3297, 0.6649, 0.0014], ["Ga", 0.3365, 0.1675, 0.9988], ["Ga", 0.4982, 0.5011, 0.0002], ["Ga", 0.6668, 0.8357, 0.0], ["Ga", 0.4968, 0.0019, 0.9984], ["Ga", 0.6725, 0.3397, 0.999], ["Ga", 0.8349, 0.6655, 0.0018], ["Ga", 0.8267, 0.1605, 0.9968], ["N", 0.1671, 0.6676, 0.0138], ["N", 0.3356, 0.0029, 0.0143], ["N", 0.1685, 0.1657, 0.013], ["N", 0.3311, 0.4998, 0.0139], ["N", 0.4987, 0.8338, 0.0124], ["N", 0.5037, 0.3376, 0.0125], ["N", 0.6693, 0.6701, 0.0128], ["N", 0.8301, 0.0003, 0.0133], ["N", 0.6663, 0.1682, 0.0118], ["N", 0.8387, 0.5029, 0.0145], ["N", 0.9987, 0.8319, 0.015], ["N", 0.9959, 0.3276, 0.0116], ["Ga", 0.1667, 0.6667, 0.0539], ["Ga", 0.3346, 0.0014, 0.0537], ["Ga", 0.1679, 0.1668, 0.0532], ["Ga", 0.333, 0.4997, 0.0537], ["Ga", 0.4999, 0.8341, 0.0531], ["Ga", 0.5007, 0.3337, 0.0528], ["Ga", 0.6671, 0.6674, 0.0533], ["Ga", 0.8325, 0.0005, 0.0534], ["Ga", 0.6669, 0.1669, 0.0523], ["Ga", 0.8337, 0.5001, 0.054], ["Ga", 0.9996, 0.8329, 0.0543], ["Ga", 0.9988, 0.3314, 0.0526], ["N", 0.0, 0.5, 0.0667], ["N", 0.1667, 0.8333, 0.0667], ["N", 0.0, 0.0, 0.0667], ["N", 0.1667, 0.3333, 0.0667], ["N", 0.3333, 0.6667, 0.0667], ["N", 0.3333, 0.1667, 0.0667], ["N", 0.5, 0.5, 0.0667], ["N", 0.6667, 0.8333, 0.0667], ["N", 0.5, 0.0, 0.0667], ["N", 0.6667, 0.3333, 0.0667], ["N", 0.8333, 0.6667, 0.0667], ["N", 0.8333, 0.1667, 0.0667], ["Ga", 0.0, 0.5, 0.107], ["Ga", 0.1667, 0.8333, 0.107], ["Ga", 0.0, 0.0, 0.107], ["Ga", 0.1667, 0.3333, 0.107], ["Ga", 0.3333, 0.6667, 0.107], ["Ga", 0.3333, 0.1667, 0.107], ["Ga", 0.5, 0.5, 0.107], ["Ga", 0.6667, 0.8333, 0.107], ["Ga", 0.5, 0.0, 0.107], ["Ga", 0.6667, 0.3333, 0.107], ["Ga", 0.8333, 0.6667, 0.107], ["Ga", 0.8333, 0.1667, 0.107], ["N", 0.1667, 0.6667, 0.1202], ["N", 0.3333, 1.0, 0.1202], ["N", 0.1667, 0.1667, 0.1202], ["N", 0.3333, 0.5, 0.1202], ["N", 0.5, 0.8333, 0.1202], ["N", 0.5, 0.3333, 0.1202], ["N", 0.6667, 0.6667, 0.1202], ["N", 0.8333, 1.0, 0.1202], ["N", 0.6667, 0.1667, 0.1202], ["N", 0.8333, 0.5, 0.1202], ["N", 0.0, 0.8333, 0.1202], ["N", 1.0, 0.3333, 0.1202], ["Ga", 0.1667, 0.6667, 0.1605], ["Ga", 0.3333, 1.0, 0.1605], ["Ga", 0.1667, 0.1667, 0.1605], ["Ga", 0.3333, 0.5, 0.1605], ["Ga", 0.5, 0.8333, 0.1605], ["Ga", 0.5, 0.3333, 0.1605], ["Ga", 0.6667, 0.6667, 0.1605], ["Ga", 0.8333, 1.0, 0.1605], ["Ga", 0.6667, 0.1667, 0.1605], ["Ga", 0.8333, 0.5, 0.1605], ["Ga", 0.0, 0.8333, 0.1605], ["Ga", 1.0, 0.3333, 0.1605], ["N", 0.0, 0.5, 0.1737], ["N", 0.1667, 0.8333, 0.1737], ["N", 0.0, 0.0, 0.1737], ["N", 0.1667, 0.3333, 0.1737], ["N", 0.3333, 0.6667, 0.1737], ["N", 0.3333, 0.1667, 0.1737], ["N", 0.5, 0.5, 0.1737], ["N", 0.6667, 0.8333, 0.1737], ["N", 0.5, 0.0, 0.1737], ["N", 0.6667, 0.3333, 0.1737], ["N", 0.8333, 0.6667, 0.1737], ["N", 0.8333, 0.1667, 0.1737], ["Ga", 0.0, 0.5, 0.214], ["Ga", 0.1667, 0.8333, 0.214], ["Ga", 0.0, 0.0, 0.214], ["Ga", 0.1667, 0.3333, 0.214], ["Ga", 0.3333, 0.6667, 0.214], ["Ga", 0.3333, 0.1667, 0.214], ["Ga", 0.5, 0.5, 0.214], ["Ga", 0.6667, 0.8333, 0.214], ["Ga", 0.5, 0.0, 0.214], ["Ga", 0.6667, 0.3333, 0.214], ["Ga", 0.8333, 0.6667, 0.214], ["Ga", 0.8333, 0.1667, 0.214], ["N", 0.1667, 0.6667, 0.2272], ["N", 0.3333, 1.0, 0.2272], ["N", 0.1667, 0.1667, 0.2272], ["N", 0.3333, 0.5, 0.2272], ["N", 0.5, 0.8333, 0.2272], ["N", 0.5, 0.3333, 0.2272], ["N", 0.6667, 0.6667, 0.2272], ["N", 0.8333, 1.0, 0.2272], ["N", 0.6667, 0.1667, 0.2272], ["N", 0.8333, 0.5, 0.2272], ["N", 0.0, 0.8333, 0.2272], ["N", 1.0, 0.3333, 0.2272], ["H", 0.3333, 1.0, 0.2482], ["H", 0.1667, 0.1667, 0.2482], ["H", 0.3333, 0.5, 0.2482], ["H", 0.5, 0.8333, 0.2482], ["H", 0.6667, 0.6667, 0.2482], ["H", 0.6667, 0.1667, 0.2482], ["H", 0.8333, 0.5, 0.2482], ["H", 0.0, 0.8333, 0.2482], ["H", 1.0, 0.3333, 0.2482], ["O", 0.2137, 0.4572, 0.655], ["O", 0.7252, 0.3853, 0.9634], ["O", 0.3401, 0.6594, 0.6148], ["Ge", 0.4621, 0.4354, 0.6806], ["O", 0.3959, 0.8153, 0.7861], ["O", 0.6333, 0.4616, 0.681], ["O", 0.9705, 0.9851, 0.6136], ["O", 0.3403, 0.9766, 0.6577], ["Ge", 0.1755, 0.6136, 0.9344], ["O", 0.188, 0.693, 0.6581], ["O", 0.96, 0.9541, 0.9659], ["O", 0.8553, 0.4117, 0.7938], ["Ge", 0.3342, 0.6368, 0.787], ["O", 0.049, 0.6695, 0.9247], ["Ge", 0.6781, 0.2979, 0.7898], ["O", 0.4983, 0.1319, 0.7139], ["O", 0.9493, 0.3928, 0.7412], ["O", 0.1969, 0.34, 0.9634], ["O", 0.3925, 0.5708, 0.7603], ["O", 0.0255, 0.168, 0.9201], ["O", 0.5651, 0.2447, 0.8167], ["O", 0.3545, 0.0428, 0.7651], ["O", 0.0377, 0.173, 0.6496], ["O", 0.2915, 0.7547, 0.9128], ["O", 0.5592, 0.1997, 0.9199], ["Ge", 0.8131, 0.898, 0.8332], ["O", 0.9748, 0.4379, 0.6796], ["Ge", 0.0086, 0.8403, 0.9523], ["O", 0.5823, 0.0652, 0.8548], ["O", 0.1331, 0.8213, 0.6145], ["O", 0.0767, 0.0477, 0.8741], ["Ge", 0.5028, 0.6601, 0.8436], ["O", 0.0209, 0.5146, 0.9623], ["O", 0.6274, 0.8331, 0.9596], ["O", 0.6418, 0.1331, 0.7713], ["O", 0.6975, 0.8476, 0.6169], ["O", 0.5162, 0.0076, 0.6148], ["Ge", 0.1923, 0.9471, 0.6392], ["Ge", 0.3598, 0.5335, 0.6317], ["O", 0.8498, 0.8018, 0.7633], ["Ge", 0.0317, 0.9044, 0.7606], ["O", 0.7842, 0.9769, 0.8625], ["O", 0.8147, 0.9151, 0.9164], ["Ge", 0.3063, 0.83, 0.678], ["O", 0.34, 0.116, 0.8543], ["O", 0.1907, 0.2843, 0.7483], ["O", 0.6739, 0.3095, 0.6155], ["Ge", 0.1845, 0.8305, 0.9055], ["O", 0.3427, 0.2864, 0.6623], ["Ge", 0.3015, 0.4484, 0.7349], ["O", 0.1618, 0.8558, 0.9654], ["O", 0.3115, 0.3415, 0.9095], ["Ge", 0.8748, 0.0381, 0.6337], ["O", 0.7184, 0.0892, 0.7134], ["Ge", 0.989, 0.0115, 0.9046], ["O", 0.029, 0.8802, 0.9172], ["O", 0.8836, 0.0932, 0.755], ["Ti", 0.7192, 0.0095, 0.7735], ["Ge", 0.8715, 0.5138, 0.9455], ["O", 0.6489, 0.174, 0.6644], ["O", 0.207, 0.5048, 0.7148], ["Ge", 0.6466, 0.3597, 0.9043], ["O", 0.2977, 0.0032, 0.9152], ["Ge", 0.7534, 0.6326, 0.6929], ["O", 0.3218, 0.6557, 0.9614], ["Ge", 0.5082, 0.1526, 0.7493], ["O", 0.1403, 0.8305, 0.8711], ["Ge", 0.4206, 0.0877, 0.9412], ["O", 0.8091, 0.1431, 0.6161], ["O", 0.4069, 0.4122, 0.7142], ["Ge", 0.6205, 0.9537, 0.8735], ["Ge", 0.5799, 0.0646, 0.6926], ["O", 0.0782, 0.9278, 0.6668], ["Ge", 0.0278, 0.3888, 0.7096], ["O", 0.8019, 0.1205, 0.9593], ["O", 0.5112, 0.5438, 0.6131], ["O", 0.4772, 0.8815, 0.688], ["O", 0.8378, 0.9133, 0.7108], ["O", 0.0315, 0.2964, 0.7918], ["Ge", 0.5174, 0.1797, 0.851], ["O", 0.4897, 0.7888, 0.862], ["O", 0.1435, 0.4618, 0.9174], ["Ge", 0.0525, 0.1824, 0.7698], ["O", 0.5075, 0.5426, 0.9638], ["Ge", 0.2048, 0.228, 0.639], ["O", 0.0878, 0.0547, 0.7813], ["O", 0.9237, 0.6839, 0.703], ["O", 0.2245, 0.9176, 0.8176], ["O", 0.7694, 0.7396, 0.6652], ["O", 0.48, 0.9953, 0.9611], ["Ge", 0.0906, 0.5139, 0.6512], ["Ge", 0.0707, 0.8545, 0.7001], ["Ti", 0.6807, 0.6861, 0.6328], ["O", 0.7947, 0.6491, 0.6143], ["O", 0.2523, 0.354, 0.612], ["O", 0.6221, 0.9872, 0.9091], ["O", 0.3753, 0.5864, 0.8177], ["Ge", 0.8491, 0.065, 0.6982], ["O", 0.0847, 0.9671, 0.7266], ["Ge", 0.7302, 0.9859, 0.9358], ["O", 0.5946, 0.327, 0.7612], ["Ti", 0.2667, 0.88, 0.786], ["O", 0.6257, 0.333, 0.8688], ["O", 0.6277, 0.8492, 0.754], ["Ti", 0.1525, 0.9697, 0.8497], ["Ge", 0.0007, 0.4237, 0.7763], ["O", 0.2514, 0.1122, 0.6202], ["O", 0.4753, 0.6489, 0.9133], ["O", 0.4582, 0.5127, 0.8635], ["O", 0.212, 0.8283, 0.7069], ["Ge", 0.7391, 0.8024, 0.7379], ["O", 0.4842, 0.5823, 0.6607], ["O", 0.1529, 0.5806, 0.783], ["Ge", 0.1703, 0.3262, 0.9287], ["O", 0.3626, 0.1768, 0.962], ["O", 0.9699, 0.9038, 0.8299], ["Ge", 0.6528, 0.156, 0.6291], ["O", 0.0082, 0.4773, 0.6196], ["O", 0.0039, 0.2209, 0.7036], ["Ge", 0.4593, 0.4939, 0.8989], ["O", 0.6578, 0.6435, 0.7208], ["O", 0.7825, 0.009, 0.6645], ["O", 0.7725, 0.9853, 0.8061], ["O", 0.605, 0.4902, 0.911], ["O", 0.0977, 0.7966, 0.7684], ["O", 0.6715, 0.7253, 0.8302], ["O", 0.868, 0.667, 0.9618], ["Ge", 0.4829, 0.6674, 0.9484], ["O", 0.8252, 0.4465, 0.9122]]}, "definitions": "The barrier for holes is the channel's valence edge less the insulator's, and that for electrons is the insulator's conduction edge less the channel's. By our own rule, the glass's valence edge passes over one filled level for every 20 anions, which in oxides usually puts it 0.2 to 0.7 eV under the highest, and with nitrogen can put it further. Its conduction edge passes over up to as many empty levels that are spread over fewer than ten atoms.", "run_times": ["r²SCAN and HSE06 on the channel's crystal (4 atoms): 11 s on 16 vCPUs (Intel Xeon).", "melt, quench and vibrations of the glass with PET-MAD, 6 runs (114 atoms): 1,868 to 2,656 s each on 4 vCPUs (AMD EPYC).", "r²SCAN relaxation of the glass in the DFT code, 6 runs (114 atoms): 169 to 753 s each on 16 vCPUs (AMD EPYC).", "levels of the glass in the DFT code, once with HSE06 and twice with dielectric-dependent PBE0, 6 runs (114 atoms): 479 to 889 s each on 16 vCPUs (AMD EPYC, Intel Xeon).", "melt and quench of the insulator on the channel with PET-MAD, 10 runs (297 atoms): 1,477 to 2,545 s each on 16 vCPUs (AMD EPYC).", "r²SCAN relaxation of the stack in the DFT code, 10 runs (387 atoms): 447 to 1,487 s each on 16 vCPUs (Intel Xeon)."]}